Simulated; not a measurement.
{"fragment": "HI", "formula": "HI", "covered_by": "CO*, 8 in the cell, or 7.8 a nm²", "face": "Ir(111)", "about": "Part of a network of reactions for the thermal atomic layer deposition of Ir on itself. The slab was cut from the crystal at rev-vdW-DF2's lattice (a = 3.859 Å), and is 11.1 Å thick, with its lowest 67% of atoms held. In rev-vdW-DF2's tests of this slab with Cl, CO and an adatom, a finer k-mesh than the energies' moved an energy of adsorption by up to 0.02 eV (1.0%), a wider cell (where the site was the same) by 0.05 eV (2.3%), and more held layers by 0.06 eV (2.9%), where the percentages are of those energies' mean size.", "method": "Plane-wave PAW DFT in our DFT code. rev-vdW-DF2 made the structures and vibrations, from starts that learned potentials proposed, and r²SCAN+rVV10, optB88-vdW and RPBE are single points on those structures. optB88-vdW is close kin to rev-vdW-DF2, so their agreement shows little. RPBE has no dispersion, so it binds large fragments too weakly, to the slab and to each other. A star marks what is adsorbed. Energies are electronic, with no zero-point energy unless they say so. PET-MAD ran with D3 dispersion. The slab is Ir96, with its lowest 64 atoms held, in a cell of 1.03 nm² by 30 Å, with a dipole correction. Its k-mesh is 2×2 shifted for structures and 3×3 shifted for energies, which are extrapolated from a Gaussian smearing of 0.2 eV. Each energy had a search for lower electronic states. rev-vdW-DF2's also tested for a magnet, and the other methods have spin only where it found one. In a bond or a structure the slab's atoms are marked (s) and the layer's (l), and z is from the slab's highest atom under the layer alone. Atoms count as bonded within 1.22 times the sum of their covalent radii plus 0.1 Å, and hollows of different stacking aren't told apart. Wavenumbers are with the slab held still, so by the reduced mass the stretch of a bond to one of its atoms is too low, by up to about half where that atom is much the lighter. The layer is held still too, so the stretch of a heavy atom's bond to one of its light atoms can be several times too low. The layer's copies are spectators, and whatever the equation names is added to them. Every structure has that same count, which stay whole on the slab but are arranged anew, and its energy is taken against the layer alone, as its own search arranged it, which needn't be the lowest way. What is added can squeeze the spectators into the rest of a small cell, which can cost more than on a wide face at this coverage. Only a metal atom that is added, bare or in a complex, may bond to spectators, and not if one of its ligands is their like. Any other bond to one counts as another species, and so as another step. Whether such a layer would form, or last at a process's temperature, isn't tested here.", "the_layer_alone_in_rev-vdW-DF2": {"copies_by_their_bonds": {"C to 1 Ir": 8}}, "known_errors": ["Against 9 binding energies of H, O and small molecules on Ru, Rh and Ir, derived from measurements, the mean absolute error was 0.33 eV (29% of the mean size) in rev-vdW-DF2, 0.49 (43%) in r²SCAN+rVV10, 0.33 (29%) in optB88-vdW and 0.29 (25%) in RPBE. In rev-vdW-DF2, all of them were too strong. RPBE's error is mostly that of NH₃ and two alkanes, which it binds too weakly or not at all. In rev-vdW-DF2, 7 differences between them of over 0.2 eV (0.61 on average) were 25% off, and 100% had the right sign. So rev-vdW-DF2 missed our pass mark (0.2 eV and 25%, with differences under 50% off and 85% right in sign). Trends between faces are barely tested. No measured case had a halogen, a precursor or a large ligand, or was on Mo or a compound.", "That check is of clean faces. Among spectators only two values were checked, water's binding among O on Ru and CO's barrier to burning among O on Rh (with 0.44 of a layer, against the measured 0.5), and the mean absolute error was 0.18 eV (20% of the mean size) in rev-vdW-DF2, 0.33 (37%) in r²SCAN+rVV10, 0.18 (21%) in optB88-vdW and 0.27 (30%) in RPBE. These are too few for a pass.", "A lower arrangement may exist. A fragment that is no step's reactant has seldom had such a start.", "Of 161 random states and tops on covered faces, a search twice as long from another seed found one lower by over 0.1 eV for 29 (18%), by 1.12 eV at most, and only a higher one for 25. It found one for 1 of the 2 that had none.", "In 14 random cases with no spin in the narrower cells, VASP's r²SCAN+rVV10 gave the saddles' heights over their two ends within 0.008 eV of this program's on average (1.0% of their mean size), and 0.04 eV at worst."], "search": "The learned potential PET-MAD relaxed 56 starts, and then 32 changes to the lowest. One more had DFT's state on the clean face, held while the spectators settled. Some were set aside, as it broke up (25 starts); it bonded to a spectator (6 starts). Another learned potential relaxed the lowest again. DFT relaxed 6 of the proposed structures.", "reaction": "HI(g) → HI*", "its_energy_eV": {"covered": {"rev-vdW-DF2": -0.34, "r²SCAN+rVV10": -0.5, "optB88-vdW": -0.34, "RPBE": 0.71, "range": "1.21 eV, 256% of their mean size (0.16 eV without RPBE)", "signs": "differ, but only by RPBE's"}, "clean": {"rev-vdW-DF2": -0.71, "r²SCAN+rVV10": -0.86, "optB88-vdW": -0.7, "RPBE": -0.08}}, "rise_from_the_clean_face_eV": {"rev-vdW-DF2": 0.37, "r²SCAN+rVV10": 0.36, "optB88-vdW": 0.36, "RPBE": 0.79, "range": "0.43 eV, 91% of their mean size (0.01 eV without RPBE)", "signs": "agree"}, "in_rev-vdW-DF2": {"bonded": "I to 1 Ir", "bonded_on_the_clean_face": "I to 1 Ir", "bonds_to_the_slab_Å": {"I1–Ir(s)": [2.78]}, "own_bonds_Å": {"I1–H2": 1.66}, "bader_charge_e": 0.3, "bader_charges_e": {"I1": 0.32, "H2": -0.02}, "work_function_eV": {"the_layer_alone": 6.23, "with_it": 5.73}, "wavenumbers_cm-1": "39 52 77 169 407 1994", "to_the_nearest_spectators_Å": ["H2–O(l) 2.76", "I1–C(l) 3.49", "I1–C(l) 3.75"], "structure_Å": "I1 0.00 0.00 2.44; H2 0.57 -1.38 3.17; Ir(s) 0.87 -0.18 -0.19; O(l) 0.97 -4.11 2.91; C(l) 3.42 -0.19 1.81; C(l) -2.85 2.36 1.80"}, "doubts": ["Some of these results are doubtful; see the notes after them."], "notes_on_the_results": {"doubts": ["In rev-vdW-DF2 2 of 6 starts of HI* didn't stay as they were. The lowest of those became H* + I*, 1.33 eV below the given state, which may be short-lived.", "In rev-vdW-DF2 2 of 4 starts of HI* on the clean face didn't stay as they were. The lowest of those became H* + I*, 1.78 eV below the given state, which may be short-lived."]}, "run_times": ["a search for a fragment's layers with the learned potential PET-MAD (136 atoms): 3,047 s on 16 vCPUs (AMD EPYC).", "anneals by molecular dynamics, and relaxations with a learned potential, and not DFT (112 atoms): 83 s on one shared H100.", "relaxations with a learned potential, and not DFT, 2 runs (112 to 114 atoms): 1 to 2 s each on one shared H100.", "rev-vdW-DF2 relaxation of a slab in our DFT code, 11 runs (112 to 114 atoms): 79 to 1,136 s each on 16 vCPUs (AMD EPYC, Intel Xeon).", "rev-vdW-DF2 single point on a slab in our DFT code, with a search for lower electronic states, 4 runs (112 to 114 atoms): 76 to 1,524 s each on 16 vCPUs (AMD EPYC, Intel Xeon).", "a search for a fragment's poses with the learned potential PET-MAD (98 atoms): 182 s on 16 vCPUs (AMD EPYC).", "a search for a fragment's poses among spectators with the learned potential PET-MAD (114 atoms): 282 s on 16 vCPUs (AMD EPYC).", "a search for spectators' places around a held fragment with the learned potential PET-MAD (114 atoms): 116 s on 16 vCPUs (Intel Xeon).", "r²SCAN+rVV10 single point on a slab in our DFT code, with a search for lower electronic states, 2 runs (112 to 114 atoms): 306 to 478 s each on 16 vCPUs (AMD EPYC).", "optB88-vdW single point on a slab in our DFT code, with a search for lower electronic states, 2 runs (112 to 114 atoms): 99 to 125 s each on 16 vCPUs (AMD EPYC, Intel Xeon).", "RPBE single point on a slab in our DFT code, with a search for lower electronic states, 2 runs (112 to 114 atoms): 60 to 82 s each on 16 vCPUs (AMD EPYC).", "rev-vdW-DF2 force constants of an adsorbate by finite differences in our DFT code (114 atoms): 400 s on 16 vCPUs (Intel Xeon)."]}